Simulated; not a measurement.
{"formula": "MnGeOSe", "space_group": "P4/nmm", "property": "a calculation that gave no result", "of": {"calculation": "the peeling of one layer"}, "method": {"name": "the peeling of one layer, for the crystal as relaxed in r²SCAN+rVV10", "program": "The DFT code for the ground state"}, "notes": ["Those differ slightly, which adds to the error of any difference between the runs, and can by itself fail a check.", "The remaining notes are on the crystal's structure and ground state.", "Without a U, the gap in r²SCAN+rVV10 of a compound with moments on an open d shell can be several times too narrow.", "r²SCAN+rVV10 can choose the wrong magnetic order, or give one to a crystal that really has none."], "caution": "The crystal's structure or ground state is in some doubt; see the notes after the results.", "structure": {"origin_choice": 2, "cell": {"a": 5.068, "c": 6.563}, "sites": [["Mn", "2c", 0.25, 0.25, 0.1238], ["Ge", "2c", 0.25, 0.25, 0.6788], ["O", "2c", 0.25, 0.25, 0.4208], ["Se", "2a", 0.75, 0.25, 0]], "relaxed_in": "r²SCAN+rVV10", "starting_structure": "a calculated one from the Open Quantum Materials Database"}, "ground_state": {"method": "r²SCAN+rVV10", "program": "dft", "energy_above_hull_meV_per_atom": 444, "magnetic_order": "antiferromagnetic"}, "notes_on_the_results": {"notes": ["One of the crystal's layers was to be taken out into vacuum, but its magnetic electrons settled in another state than they have in the crystal, so the two energies can't be compared.", "The remaining notes are on the crystal's structure and ground state.", "Another structure of this formula, one from OQMD in space group Pca2_1, lies 267 meV per atom below the crystal.", "In its magnetic order, a distortion strains the crystal by up to 0.2%, which is averaged out in the structure that is given."]}, "run_times": {"this_calculation": ["r²SCAN+rVV10 single point, 2 runs (16 atoms, spin-polarised): 12 s (150 k-points) and 18 s (25 k-points, cell with vacuum) on 16 vCPUs (AMD EPYC).", "r²SCAN+rVV10 single point (16 atoms, 25 k-points, spin-polarised, cell with vacuum): 4.5 min on 16 vCPUs (AMD EPYC).", "Together these used 79 vCPU-minutes."]}}